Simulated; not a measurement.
{"formula": "BaRhO3", "space_group": "P6_3/mmc", "property": "optical response and colour of a metal", "method": {"name": "r²SCAN", "program": "dft", "known_error": "In our tests on 21 metals, its reflectance near 633 nm missed the measured one by 4 percentage points in the median, but by 19 to 28 in copper, TiN and AuAl₂, and in an earlier test by 38 in VN."}, "notes": ["The spectrum is that of independent particles, without local fields or spin–orbit coupling. The free electrons' damping isn't calculated, but taken as 0.1 eV. The transitions between bands are smeared by 0.1 eV, and their lifetimes, which would smooth peaks and dips, are left out.", "A reflectance is a flat surface's at normal incidence, and the colour is that of its mirror reflection in daylight. They and ε are means over polarisations. The film is free-standing and has that mean ε, and the sunlight is AM1.5G. The sphere is far smaller than the wavelength, and a value for a range is a mean over photon energy.", "The lowest plasmon is taken as the first energy at which ε₁ rises through zero with an ε₂ under 2, or under 5 if that zero is sharp. The strongest peak of energy loss can lie far higher.", "The remaining notes are on the crystal's structure and ground state.", "A crystal with this formula and space group has been made, but this one began from another, predicted structure, and needn't have the same arrangement of atoms.", "Without a U, r²SCAN can turn an insulating oxide or halide with moments into a metal.", "r²SCAN can give a metal moments that are too large, or that the real one lacks, and can choose the wrong order."], "caution": "Some of these results are doubtful; see the notes after them.", "structure": {"cell": {"a": 5.757, "c": 4.983}, "sites": [["Ba", "2c", "1/3", "2/3", 0.25], ["Rh", "2a", 0, 0, 0], ["O", "6h", 0.8426, 0.6852, 0.25]], "relaxed_in": "r²SCAN", "starting_structure": "a calculated one from the Alexandria database"}, "values": {"unscreened_plasma_energy_of_free_electrons_eV": 2.32, "least_unscreened_plasma_energy_over_polarisations_eV": 0.71, "polarisation_of_plasmon_and_onset": "along c", "lowest_plasmon_eV": 1.48, "interband_onset_eV": null, "width_of_clear_window_above_plasmon_eV": 1.66, "reflectance_percent": {"450 nm": 20, "550 nm": 19, "633 nm": 15, "650 nm": 15}, "permittivity_at_633_nm": {"ε1": 5.3, "ε2": 0.63}, "interband_ε2": {"0.5 eV": 0.63, "0.75 eV": 0.18, "1 eV": 0.28, "1.25 eV": 0.23, "1.5 eV": 0.29, "2 eV": 0.53, "3 eV": 2.0, "5 eV": 7.6}, "colour_CIELAB": {"L*": 50, "a*": -2, "b*": -4, "C*": 4}, "sunlight_absorbed_by_an_opaque_piece_percent": 76, "daylight_through_a_10_nm_film_percent": 83, "width_of_hyperbolic_range_eV": 0.82, "absorption_of_a_small_sphere_in_water_um2_per_um3": {"400 to 700 nm": 3.2, "700 to 1350 nm": 8.7}, "mean_interband_ε2_from_800_to_2500_nm": 0.25}, "ground_state": {"method": "r²SCAN", "program": "dft", "energy_above_hull_meV_per_atom": 5, "magnetic_order": "ferromagnetic", "kind_of_order_is_decided_in_this_method": false}, "notes_on_the_results": {"notes": ["The free electrons' plasma energy is 2.32 eV (0.7 across c and 3.9 along c). The plasmon is given for light polarised along c, where the crystal conducts best. With the transitions between bands, the lowest plasmon lies at 1.48 eV, where that polarisation's ε₁ rises through zero and ε₂, with the free electrons' part, is 0.70. By axis, the lowest plasmons are: 0.56 eV across c and 1.48 eV along c.", "Up to 8 eV, the mean ε₂ of the transitions between bands has local peaks of 14 at 4.7 eV and 5.7 at 6.0 eV. For light polarised along c, the ε₂ of the transitions between bands is already over 1 at 0.3 eV, the lowest energy that is looked at, so no onset is given. But it falls under 1 higher up. Counting only energies below 5 eV, it stays there longest from 0.43 eV, and that stretch ends at 3.14 eV. It stays under 1 from the plasmon up to 3.14 eV, which is a clear window of 1.66 eV.", "At 633 nm, depending on the polarisation, it reflects 19% across c and 9% along c, a contrast of 9 points by the unrounded values.", "Between 0.5 and 5 eV, a small sphere of it in water absorbs with its most prominent peak at 1.22 eV, where its cross-section for each volume is 38 μm² per μm³ and ε is −3.4 + 1.2i for the polarisation that absorbs most. The sphere's plasmon needs ε₁ near −3.5 and a small ε₂.", "From 0.58 eV to 1.40 eV the crystal is hyperbolic: ε₁ is negative for one polarisation and positive for another, and in both larger in size than ε₂. The loss matters least at 0.76 eV, where ε is 3.2 + 0.24i across c and −19 + 3.7i along c. Its lower end is set by the positive ε₁, and just beyond it ε is 0.14 + 0.42i across c. Its upper end is set by the negative ε₁, and just beyond it ε is −0.77 + 0.78i along c.", "These are the figures of the magnetic order that is given, and can change much with that order. The plasma energy and colour can be far off if the moments are false. Its free electrons move almost only along one direction. Such a metal often opens a gap by a Peierls distortion, which needs a larger cell or less symmetry than the relaxation allows.", "The remaining notes are on the crystal's structure and ground state.", "The crystal lies 5 meV per atom above another structure of this formula, one from our own calculations in space group Pnma.", "The magnetic order is undecided, since the lowest states are too close to rank with confidence.", "The Rh ions lie on a symmetry axis and, by a rough count from the net moment, may have their d level partly filled, and no run started from a Jahn–Teller distortion that alternates from ion to ion. So r²SCAN could have missed a gap that needs such a distortion, or an order of the orbitals or charges."]}, "run_times": {"this_property": ["r²SCAN single point with independent-particle optics (10 atoms, 10×10×10 k-mesh, 111 bands, k·p interpolation between the k-points, spin-polarised): 44 s on 16 vCPUs (AMD EPYC)."]}}